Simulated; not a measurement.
{"formula": "CuF2", "space_group": "P2_1/c", "property": "relaxed structure and ground state", "method": {"name": "MS2", "program": "VASP 6.6.1", "in_general": "The crystal is relaxed with density functional theory in VASP, a plane-wave PAW code, using MS2, a meta-GGA functional, with spin. DFT starts from a learned potential's guess (PET-MAD or PET-OMat) where that lies near the starting structure, and from the starting structure too where the guess goes far. A few collinear magnetic orders are tried wherever a moment survives, and the relaxation keeps the starting symmetry unless such an order lowers it. All this is at 0 K, for perfectly ordered crystals, without zero-point energy, spin–orbit coupling, a Hubbard U or long-range dispersion forces. VASP gives the energies, forces and stresses, and our own optimiser moves the atoms and the cell, with the stress corrected for the finite cutoff. In our tests, runs on one structure settled in states up to 0.17 eV per atom apart, and volumes were up to 8% too small."}, "structure": {"cell": {"a": 3.369, "b": 4.531, "c": 5.315, "beta": 120.23}, "sites": [["Cu", "2a", 0, 0, 0], ["F", "4e", 0.2482, 0.1983, 0.7904]], "relaxed_in": "MS2", "starting_structure": "a measured one from the Crystallography Open Database", "before_relaxation": {"space_group": "P2_1/c", "cell": {"a": 3.309, "b": 4.569, "c": 5.362, "beta": 121.11}, "sites": [["Cu", "2a", 0, 0, 0], ["F", "4e", 0.2558, 0.2032, 0.7951]]}}, "values": {"volume_Å3_per_atom": 11.68, "density_g_per_cm3": 4.81, "formation_energy_eV_per_atom": -1.59, "band_gap_eV": 1.69, "least_direct_gap_eV": 1.87, "magnetic_order": "antiferromagnetic", "net_spin_moment_μB_per_formula_unit": 0.0, "largest_atomic_spin_moment_μB": 0.76}, "measured": ["Measured at an unlisted temperature: a = 3.309 Å, b = 4.569 Å, c = 5.362 Å and β = 121.11° (Fischer et al., Journal of Physics and Chemistry of Solids 35, 1683, 1974; COD 1533167). The relaxed volume is 1.0% larger. In the measured cell, the relaxed fractional coordinates put every atom within 0.04 Å of its measured place."], "notes_on_the_results": {"notes": ["Relaxed CuF₂: space group P2_1/c, 6 atoms in the primitive cell, 11.68 Å³ per atom, 4.81 g/cm³", "Neighbours: Cu has 6 F (2 at 1.91, 2 at 1.92 and 2 at 2.37 Å) [CuF₆ octahedron, uneven bonds, angles 77 to 103°]. F has 3 Cu (1 at 1.91, 1 at 1.92 and 1 at 2.37 Å, the nearest two 131° apart). The shortest Cu–Cu distance is 3.37 Å.", "The strongest bonds, judged by their lengths, form a three-dimensional network, which would be layers without the Cu–F bonds of 2.37 Å or more.", "Formation energy: −1.590 eV per atom, from fcc Cu (space group Fm-3m) and F₂ molecules.", "Magnetism: antiferromagnetic, with no net moment. Spins are opposed in all of the Cu–Cu pairs at 3.37 Å and in all at 3.49 Å. The spins form alternating (1 0 −2) layers, 2.5 Å apart. The moments within atomic spheres, whose radii are about 0.4 of each atom's shortest bond and so grow with it, are Cu ±0.76 μB.", "This is the lowest state found from 11 collinear starts. On the structure relaxed from parallel spins, rougher runs with fewer k-points give the states these energies in meV per Cu, by the share of Cu–Cu pairs that are opposed: this order (all at 3.38 Å, all at 3.48 Å and none at 4.49 Å), −30; none at 3.38 Å, all at 3.48 Å and none at 4.49 Å, −22; all at 3.38 Å, half at 3.48 Å and all at 4.49 Å, −15.6; all at 3.38 Å, half at 3.48 Å and none at 4.49 Å, −14.8; parallel, 0. With each relaxed and with the full k-points, this state lies 27 meV per Cu below parallel spins. The list leaves out further states, from −14.6 up.", "Band gap (MS2): 1.69 eV, indirect. The least direct gap is 1.87 eV. That is in the zone of the magnetic cell, which is twice as large as the crystal's primitive cell and folds its bands."]}, "run_times": {"this_calculation": ["VASP, MS2 single point, 16 runs (light settings): from 43 s (6 atoms, 60 k-points) to 5.4 min (12 atoms, 30 k-points, spin-polarised) on 4 vCPUs, summing to 52 min.", "The learned potential PET-OMat, finite-difference Hessian to precondition DFT's relaxation, 3 runs: from 10 s to 12 s (both of those: 6 atoms) on 4 vCPUs (AMD EPYC), summing to 33 s.", "VASP, MS2 relaxation, 3 runs (spin-polarised): from 5.8 min (6 atoms, 72 k-points, 5 steps) to 16 min (12 atoms, 150 k-points, 4 steps) on 16 vCPUs, summing to 31 min.", "VASP, MS2 single point with band energies (12 atoms, 150 k-points, bands at 185 k-points, spin-polarised): 17 min on 16 vCPUs (AMD EPYC).", "Together these used 16 vCPU-hours."]}}